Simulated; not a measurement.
{"material": "amorphous Ti₀.₉Si₀.₁O₂ on monolayer WSe₂", "family": "amorphous insulators on monolayer channels", "design": {"channel": "WSe2", "host": "Ti", "guest": "Si", "share": 0.1, "nitrogen": 0}, "what": "one periodic stack of amorphous Ti₀.₉Si₀.₁O₂ and monolayer WSe₂, with two interfaces", "formula": "Ti37W12H8O86Se24Si4", "method": "A stack is periodic, with one perfect trigonal prismatic sheet of 12 formula units between the two faces of a film of the insulator. The film was melted and quenched alone by the learned potential PET-MAD, with every mass set to 25 u, and four hydrogens on each face, which extra anions balance (two H₂O in an oxide). Restraints kept it within 21 Å, the anions apart, and each hydrogen on an anion near its face. That potential, with D3's dispersion, laid the sheet on the film and set the stack's height. Then r²SCAN+rVV10 relaxed its atoms for up to about eight steps at Γ, and r²SCAN at one other k-point lined up the sheet and the film's middle by the potentials at their atoms. The insulator's edges are medians over 6 cells of the glass alone, which PET-MAD quenched and r²SCAN relaxed. They are from PBE0 with 1/ε∞ of exact exchange, in one snapshot of PET-MAD's zero-point and 300 K vibrations. The sheet is cut from the 2H crystal, as r²SCAN+rVV10 relaxes that. Its edges are the free sheet's in HSE06, each moved as spin–orbit coupling moves r²SCAN's. The code is our DFT code, but for the crystal, the spin–orbit shifts and the glass's ε∞, which are VASP's.", "check_against_measurements": {"summary": "This method failed its check, against 20 barriers for holes by photoemission on MoS₂ and WS₂ of one or more layers. A change of insulator was 1.31 eV off (root mean square), where 0.5 was allowed and predicting no change gives 1.28. The values were 1.0 eV off, and the worst, one each of TiO₂ and ZnO, 2.5 eV. Three changes of channel on silica were 0.95 eV off, against 0.57. Six conduction edges by internal photoemission were from 0.4 eV too low to 1.4 eV too high. These figures are from before hydrogen was tethered to the anions in the melt. The channel's gap, which the barrier for electrons subtracts, is unchecked, as are the density, the permittivity and the bonds.", "properties": {}}, "caveats": ["The barriers rest on the dipoles of the film's faces, which the potential and the assumed amount of hydrogen set, and the standard errors leave that out. The potential feels no long-range field, and nothing keeps a film unpolarised. So a stack's barriers are for the film's middle, between faces whose own can differ by 2 eV. An insulator that is grown on a sheet may meet it quite differently, and its screening of the sheet's gap isn't included.", "A stack has a gap if r²SCAN gives it over 0.3 eV at its one k-point. The others are averaged in, and the mean is unsound if they are the majority.", "By our own rule, a cell is partly crystallised if its cations' strongest Bragg peak is over half a perfect crystal's. Glassy ones have 0.15 to 0.4 of it, and some lie between.", "The hybrid's gaps of these glasses can miss those of real films by about 2 eV either way. Silica's is 9.9 eV against a measured 8.9 (Afanas'ev and Stesmans, 2000).", "The quick quench leaves defects in some films, such as molecules of water, or silicon with under four anions."], "this_stack": {"electron_barrier_ev": -0.65, "hole_barrier_ev": 3.888, "r2scan_gap_at_one_k_point_ev": 0.642}, "mean_of_all_stacks": {"electron_barrier_ev": -0.277, "hole_barrier_ev": 3.514, "percent_with_a_gap": 93.75}, "partly_crystallised": false, "strongest_bragg_peak_of_the_cations": 0.188, "closest_pair_across_without_hydrogen": {"atoms": "Se–O", "angstrom": 2.95}, "hydrogens_on_no_anion": 0, "oxygens_with_two_or_more_hydrogens": 1, "silicons_with_under_four_anions": 0, "quench_ps": 14.7, "structure_from_learned_potential": {"lattice_angstrom": [[11.424, 0.0, 0.0], [-5.712, 9.894, 0.0], [0.0, 0.0, 25.758]], "sites_fractional": [["W", 0.1605, 0.6622, 0.0659], ["Se", 0.827, 0.3291, 0.0011], ["Se", 0.8268, 0.3284, 0.1301], ["W", 0.3271, 0.9962, 0.066], ["Se", 0.9931, 0.662, 0.0019], ["Se", 0.9934, 0.6626, 0.1301], ["W", 0.1603, 0.1633, 0.0662], ["Se", 0.827, 0.8288, 0.0008], ["Se", 0.8256, 0.8292, 0.13], ["W", 0.327, 0.4955, 0.0653], ["Se", 0.9937, 0.1625, 0.0012], ["Se", 0.9922, 0.1622, 0.1299], ["W", 0.4929, 0.8278, 0.0651], ["Se", 0.1599, 0.4958, 0.0009], ["Se", 0.1608, 0.4956, 0.1299], ["W", 0.4933, 0.3291, 0.0658], ["Se", 0.1601, 0.9973, 0.0023], ["Se", 0.1599, 0.9959, 0.1305], ["W", 0.6594, 0.6621, 0.0654], ["Se", 0.3265, 0.3281, 0.001], ["Se", 0.3272, 0.33, 0.1304], ["W", 0.8256, 0.995, 0.0652], ["Se", 0.4933, 0.6619, 0.0003], ["Se", 0.493, 0.6621, 0.13], ["W", 0.66, 0.1622, 0.0655], ["Se", 0.3269, 0.8295, 0.0017], ["Se", 0.3272, 0.829, 0.1303], ["W", 0.8264, 0.4953, 0.066], ["Se", 0.4936, 0.1623, 0.0015], ["Se", 0.4941, 0.1627, 0.1304], ["W", 0.993, 0.8294, 0.0659], ["Se", 0.6602, 0.4951, 0.0012], ["Se", 0.6599, 0.496, 0.1303], ["W", 0.9937, 0.3295, 0.0656], ["Se", 0.6598, 0.9958, 0.0005], ["Se", 0.6581, 0.9942, 0.1289], ["Ti", 0.1108, 0.6154, 0.6477], ["Ti", 0.2538, 0.2107, 0.5876], ["O", 0.2733, 0.6053, 0.7843], ["O", 0.4641, 0.5624, 0.3449], ["O", 0.6287, 0.0809, 0.5254], ["O", 0.2626, 0.3036, 0.3432], ["O", 0.0091, 0.832, 0.6909], ["O", 0.8918, 0.307, 0.5625], ["Ti", 0.4452, 0.6769, 0.6542], ["Ti", 0.7978, 0.6347, 0.3951], ["O", 0.5514, 0.2788, 0.4951], ["O", 0.0049, 0.4939, 0.355], ["O", 0.903, 0.7606, 0.5782], ["Ti", 0.9755, 0.7788, 0.5078], ["O", 0.0091, 0.9448, 0.4937], ["O", 0.504, 0.5619, 0.8003], ["O", 0.0226, 0.056, 0.739], ["Ti", 0.5747, 0.7247, 0.7615], ["O", 0.4124, 0.5014, 0.5007], ["O", 0.8195, 0.3309, 0.4763], ["O", 0.7535, 0.7944, 0.7595], ["O", 0.7393, 0.7381, 0.3665], ["O", 0.9897, 0.3592, 0.7604], ["O", 0.6335, 0.5235, 0.5455], ["O", 0.5247, 0.1002, 0.7839], ["O", 0.5093, 0.3379, 0.716], ["O", 0.7103, 0.0839, 0.8442], ["O", 0.5408, 0.3562, 0.3287], ["O", 0.7812, 0.2308, 0.371], ["Ti", 0.5323, 0.4384, 0.4826], ["O", 0.1218, 0.7828, 0.4589], ["O", 0.0365, 0.5212, 0.4479], ["O", 0.8232, 0.9209, 0.6585], ["O", 0.3547, 0.1271, 0.8912], ["Ti", 0.8145, 0.5653, 0.5901], ["O", 0.2431, 0.2201, 0.5189], ["O", 0.9075, 0.5606, 0.5321], ["Ti", 0.7748, 0.1365, 0.2965], ["O", 0.2062, 0.8152, 0.804], ["Ti", 0.8861, 0.2081, 0.8152], ["O", 0.1162, 0.3816, 0.5174], ["Ti", 0.2535, 0.9613, 0.8609], ["O", 0.1063, 0.5353, 0.5813], ["Ti", 0.6136, 0.3141, 0.6603], ["O", 0.0334, 0.1867, 0.8271], ["O", 0.4369, 0.3275, 0.6055], ["Ti", 0.0724, 0.8546, 0.6197], ["O", 0.2541, 0.0242, 0.7342], ["O", 0.3423, 0.2468, 0.7881], ["O", 0.2626, 0.6673, 0.8855], ["O", 0.0322, 0.4188, 0.6677], ["O", 0.1619, 0.8394, 0.9107], ["O", 0.9417, 0.5964, 0.6361], ["Si", 0.8094, 0.0378, 0.6284], ["Ti", 0.8993, 0.8957, 0.7151], ["O", 0.1572, 0.0334, 0.6124], ["O", 0.1098, 0.2283, 0.4307], ["Ti", 0.6918, 0.2563, 0.5291], ["O", 0.3874, 0.3127, 0.4358], ["O", 0.496, 0.1275, 0.6752], ["O", 0.4842, 0.7444, 0.4175], ["Ti", 0.161, 0.4872, 0.7346], ["O", 0.7265, 0.9837, 0.3347], ["O", 0.3567, 0.9938, 0.4917], ["O", 0.5562, 0.8226, 0.7022], ["Ti", 0.4252, 0.1525, 0.7429], ["Ti", 0.143, 0.1383, 0.7917], ["O", 0.6404, 0.1833, 0.2905], ["Ti", 0.9925, 0.4597, 0.5166], ["Ti", 0.2269, 0.3545, 0.4771], ["O", 0.9709, 0.7002, 0.3704], ["O", 0.5003, 0.145, 0.3957], ["O", 0.9529, 0.2738, 0.2887], ["O", 0.1057, 0.6365, 0.7215], ["O", 0.3672, 0.8743, 0.7228], ["Ti", 0.0977, 0.668, 0.3983], ["O", 0.5228, 0.8469, 0.8024], ["Ti", 0.8696, 0.2611, 0.7025], ["Ti", 0.7714, 0.9071, 0.3849], ["O", 0.1801, 0.3051, 0.6092], ["O", 0.6869, 0.0597, 0.6488], ["O", 0.2557, 0.7208, 0.3682], ["O", 0.4437, 0.8283, 0.6213], ["O", 0.1331, 0.0053, 0.831], ["O", 0.2262, 0.0564, 0.4182], ["O", 0.7543, 0.329, 0.6947], ["Ti", 0.4575, 0.4158, 0.3698], ["O", 0.7641, 0.9723, 0.4506], ["O", 0.8111, 0.0088, 0.5674], ["O", 0.2434, 0.3816, 0.7396], ["O", 0.1447, 0.8243, 0.5511], ["O", 0.9331, 0.1854, 0.6462], ["Ti", 0.6931, 0.962, 0.5133], ["Ti", 0.3249, 0.7547, 0.8224], ["O", 0.7577, 0.4386, 0.3853], ["Ti", 0.0466, 0.3489, 0.6014], ["Ti", 0.1974, 0.8328, 0.727], ["O", 0.9114, 0.3493, 0.8568], ["O", 0.6638, 0.5152, 0.6412], ["O", 0.2754, 0.51, 0.4276], ["Ti", 0.4195, 0.675, 0.48], ["O", 0.4948, 0.5858, 0.7073], ["O", 0.954, 0.9818, 0.3825], ["O", 0.3029, 0.735, 0.5018], ["Si", 0.5441, 0.49, 0.5994], ["Ti", 0.3449, 0.6156, 0.3713], ["O", 0.0485, 0.5458, 0.2391], ["O", 0.195, 0.8079, 0.6477], ["O", 0.5653, 0.788, 0.519], ["Ti", 0.3936, 0.1377, 0.4481], ["Ti", 0.0624, 0.4536, 0.2948], ["O", 0.842, 0.6883, 0.461], ["Ti", 0.6248, 0.2597, 0.3492], ["Ti", 0.8736, 0.3839, 0.406], ["Si", 0.5587, 0.0046, 0.8224], ["O", 0.6928, 0.3417, 0.5917], ["Ti", 0.0716, 0.0521, 0.4348], ["Ti", 0.5088, 0.9478, 0.6714], ["O", 0.4812, 0.5866, 0.6042], ["O", 0.6039, 0.5199, 0.4229], ["O", 0.7731, 0.0667, 0.2324], ["Si", 0.2455, 0.8385, 0.5026], ["Ti", 0.4204, 0.4275, 0.7528], ["O", 0.802, 0.1308, 0.7496], ["O", 0.27, 0.5896, 0.6712], ["O", 0.2312, 0.5029, 0.3124], ["O", 0.422, 0.9389, 0.86], ["H", 0.1102, 0.6404, 0.2335], ["H", 0.2434, 0.3699, 0.325], ["H", 0.8545, 0.1058, 0.2119], ["H", 0.1946, 0.2649, 0.3711], ["H", 0.1735, 0.7604, 0.9088], ["H", 0.3772, 0.2073, 0.8715], ["H", 0.214, 0.57, 0.8838], ["H", 0.9389, 0.4351, 0.8407]]}, "structure_after_r2scan": {"lattice_angstrom": [[11.424, 0.0, 0.0], [-5.712, 9.894, 0.0], [0.0, 0.0, 25.758]], "sites_fractional": [["W", 0.1371, 0.6398, 0.0662], ["Se", 0.8033, 0.3061, 0.001], ["Se", 0.804, 0.3066, 0.1313], ["W", 0.304, 0.9739, 0.0667], ["Se", 0.9701, 0.6398, 0.0014], ["Se", 0.9701, 0.6404, 0.1307], ["W", 0.1381, 0.1409, 0.0666], ["Se", 0.8041, 0.8066, 0.001], ["Se", 0.8036, 0.8067, 0.1309], ["W", 0.3044, 0.4729, 0.0659], ["Se", 0.9708, 0.14, 0.0013], ["Se", 0.9702, 0.1402, 0.1303], ["W", 0.4705, 0.8055, 0.066], ["Se", 0.1372, 0.4733, 0.0011], ["Se", 0.1377, 0.4727, 0.1305], ["W", 0.4708, 0.3064, 0.0664], ["Se", 0.1379, 0.9756, 0.0022], ["Se", 0.1369, 0.9734, 0.1315], ["W", 0.6375, 0.6399, 0.0659], ["Se", 0.3042, 0.306, 0.0012], ["Se", 0.3049, 0.3075, 0.1313], ["W", 0.8029, 0.9725, 0.0658], ["Se", 0.4708, 0.6395, 0.0009], ["Se", 0.4707, 0.6392, 0.1309], ["W", 0.6376, 0.1398, 0.0663], ["Se", 0.3051, 0.8077, 0.0023], ["Se", 0.3039, 0.806, 0.1312], ["W", 0.8038, 0.4726, 0.0662], ["Se", 0.4712, 0.1395, 0.0018], ["Se", 0.4714, 0.1403, 0.1315], ["W", 0.9706, 0.8074, 0.0661], ["Se", 0.6372, 0.4726, 0.0013], ["Se", 0.6376, 0.4734, 0.131], ["W", 0.9699, 0.307, 0.0659], ["Se", 0.6366, 0.9729, 0.0009], ["Se", 0.6352, 0.9713, 0.1304], ["Ti", 0.118, 0.6232, 0.6484], ["Ti", 0.2601, 0.2175, 0.5879], ["O", 0.2902, 0.6194, 0.7807], ["O", 0.4708, 0.5696, 0.3459], ["O", 0.6366, 0.087, 0.5234], ["O", 0.2704, 0.3082, 0.3426], ["O", 0.0104, 0.8356, 0.6897], ["O", 0.896, 0.3126, 0.5629], ["Ti", 0.4526, 0.6845, 0.6541], ["Ti", 0.8043, 0.6425, 0.3945], ["O", 0.5584, 0.2861, 0.4949], ["O", 0.0123, 0.5022, 0.3555], ["O", 0.9091, 0.7676, 0.5779], ["Ti", 0.9831, 0.7865, 0.507], ["O", 0.017, 0.9527, 0.4935], ["O", 0.5083, 0.5645, 0.8002], ["O", 0.0254, 0.0613, 0.7354], ["Ti", 0.5769, 0.7282, 0.762], ["O", 0.4191, 0.5088, 0.5009], ["O", 0.8271, 0.3385, 0.4766], ["O", 0.7553, 0.7987, 0.759], ["O", 0.7447, 0.7463, 0.3667], ["O", 0.9978, 0.3655, 0.7609], ["O", 0.6402, 0.5291, 0.5457], ["O", 0.5302, 0.1066, 0.7829], ["O", 0.5175, 0.3437, 0.7166], ["O", 0.7149, 0.0906, 0.843], ["O", 0.5518, 0.3679, 0.3296], ["O", 0.7879, 0.2387, 0.3714], ["Ti", 0.5389, 0.4452, 0.4826], ["O", 0.1287, 0.7913, 0.4589], ["O", 0.043, 0.5306, 0.4484], ["O", 0.8246, 0.9246, 0.657], ["O", 0.3405, 0.1237, 0.8909], ["Ti", 0.8222, 0.5748, 0.5901], ["O", 0.2507, 0.2285, 0.5194], ["O", 0.9138, 0.5672, 0.5322], ["Ti", 0.7825, 0.1465, 0.2939], ["O", 0.2108, 0.8161, 0.8034], ["Ti", 0.8952, 0.2124, 0.8157], ["O", 0.1201, 0.3866, 0.5172], ["Ti", 0.2515, 0.9593, 0.8606], ["O", 0.1102, 0.5401, 0.5816], ["Ti", 0.6219, 0.3203, 0.6608], ["O", 0.0375, 0.1836, 0.8247], ["O", 0.4427, 0.3346, 0.606], ["Ti", 0.0772, 0.8611, 0.6194], ["O", 0.254, 0.0294, 0.7339], ["O", 0.3442, 0.249, 0.7858], ["O", 0.2642, 0.6668, 0.8851], ["O", 0.0416, 0.425, 0.668], ["O", 0.1576, 0.8369, 0.909], ["O", 0.9469, 0.6004, 0.6362], ["Si", 0.8152, 0.0444, 0.627], ["Ti", 0.9011, 0.8998, 0.714], ["O", 0.1624, 0.0402, 0.6121], ["O", 0.1167, 0.234, 0.4308], ["Ti", 0.6989, 0.2624, 0.5292], ["O", 0.3938, 0.3199, 0.4366], ["O", 0.5004, 0.1346, 0.6743], ["O", 0.4871, 0.7498, 0.4187], ["Ti", 0.1697, 0.4949, 0.7342], ["O", 0.7424, 0.9966, 0.3342], ["O", 0.3636, 0.0012, 0.4927], ["O", 0.5599, 0.8298, 0.7021], ["Ti", 0.4288, 0.1558, 0.7418], ["Ti", 0.1461, 0.1325, 0.7899], ["O", 0.6465, 0.1922, 0.2909], ["Ti", 0.9983, 0.466, 0.5165], ["Ti", 0.2332, 0.3613, 0.4771], ["O", 0.977, 0.7097, 0.3702], ["O", 0.5094, 0.1511, 0.3965], ["O", 0.9579, 0.2864, 0.2874], ["O", 0.1116, 0.6418, 0.7213], ["O", 0.373, 0.8874, 0.7214], ["Ti", 0.1032, 0.6752, 0.3978], ["O", 0.5278, 0.8521, 0.8026], ["Ti", 0.8801, 0.2692, 0.7038], ["Ti", 0.7881, 0.9193, 0.3831], ["O", 0.1863, 0.3118, 0.6093], ["O", 0.6903, 0.0641, 0.6455], ["O", 0.2621, 0.7277, 0.3692], ["O", 0.4479, 0.8335, 0.6204], ["O", 0.1262, 0.994, 0.8265], ["O", 0.2366, 0.0651, 0.4181], ["O", 0.7625, 0.3345, 0.6953], ["Ti", 0.4643, 0.4224, 0.3702], ["O", 0.7773, 0.9802, 0.4494], ["O", 0.8233, 0.02, 0.5658], ["O", 0.2521, 0.3913, 0.7378], ["O", 0.1508, 0.8301, 0.5514], ["O", 0.9383, 0.1911, 0.6464], ["Ti", 0.7041, 0.9709, 0.5118], ["Ti", 0.3296, 0.7568, 0.8243], ["O", 0.7651, 0.4472, 0.386], ["Ti", 0.0517, 0.355, 0.6013], ["Ti", 0.2029, 0.84, 0.7277], ["O", 0.9305, 0.3511, 0.8594], ["O", 0.6712, 0.522, 0.6413], ["O", 0.2792, 0.5133, 0.4276], ["Ti", 0.4278, 0.6828, 0.4811], ["O", 0.5015, 0.5931, 0.7075], ["O", 0.9696, 0.9886, 0.3804], ["O", 0.309, 0.7412, 0.5023], ["Si", 0.5511, 0.4965, 0.5997], ["Ti", 0.3494, 0.6204, 0.3718], ["O", 0.0613, 0.5674, 0.2426], ["O", 0.1992, 0.8138, 0.6481], ["O", 0.5757, 0.7975, 0.519], ["Ti", 0.4036, 0.1454, 0.4485], ["Ti", 0.0712, 0.4659, 0.2939], ["O", 0.8485, 0.695, 0.4608], ["Ti", 0.6331, 0.2674, 0.3494], ["Ti", 0.8807, 0.3917, 0.4059], ["Si", 0.5629, 0.0101, 0.822], ["O", 0.6951, 0.3435, 0.592], ["Ti", 0.0815, 0.059, 0.4343], ["Ti", 0.5151, 0.9532, 0.6704], ["O", 0.4901, 0.5948, 0.6039], ["O", 0.6102, 0.5274, 0.423], ["O", 0.7735, 0.074, 0.2315], ["Si", 0.2519, 0.8454, 0.5029], ["Ti", 0.4264, 0.4315, 0.7526], ["O", 0.811, 0.1352, 0.7492], ["O", 0.2773, 0.5974, 0.6704], ["O", 0.2364, 0.5069, 0.314], ["O", 0.4243, 0.9449, 0.8585], ["H", 0.123, 0.652, 0.2263], ["H", 0.2503, 0.3734, 0.3239], ["H", 0.8499, 0.0967, 0.209], ["H", 0.2015, 0.269, 0.3701], ["H", 0.1681, 0.7572, 0.9106], ["H", 0.391, 0.2142, 0.8773], ["H", 0.2203, 0.5703, 0.8904], ["H", 0.9273, 0.4319, 0.8519]]}, "definitions": "The barrier for holes is the channel's valence edge less the insulator's, and that for electrons is the insulator's conduction edge less the channel's. By our own rule, the glass's valence edge passes over one filled level for every 20 anions, which in oxides usually puts it 0.2 to 0.7 eV under the highest, and with nitrogen can put it further. Its conduction edge passes over up to as many empty levels that are spread over fewer than ten atoms.", "run_times": ["r²SCAN and HSE06 on the channel in our DFT code, 2 runs (3 to 12 atoms): 24 to 45 s each on 16 vCPUs (AMD EPYC, Intel Xeon).", "melt, quench and vibrations of the glass with PET-MAD, 6 runs (108 atoms): 3,238 to 3,544 s each on 4 vCPUs (AMD EPYC).", "r²SCAN relaxation of the glass in our DFT code, 6 runs (108 atoms): 211 to 749 s each on 16 vCPUs (AMD EPYC, Intel Xeon).", "levels of the glass in our DFT code, once with HSE06 and twice with dielectric-dependent PBE0, 6 runs (108 atoms): 334 to 877 s each on 16 vCPUs (AMD EPYC, Intel Xeon).", "melt and quench of the film with PET-MAD, 16 runs (135 atoms): 866 to 2,298 s each on 4 vCPUs (AMD EPYC, Intel Xeon).", "relaxation of the sheet on the film with PET-MAD and D3, 16 runs (171 atoms): 312 to 675 s each on 4 vCPUs (AMD EPYC, Intel Xeon).", "r²SCAN+rVV10 relaxation of the stack in our DFT code, 16 runs (171 atoms): 94 to 310 s each on 16 vCPUs (AMD EPYC, Intel Xeon)."]}